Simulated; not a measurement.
{"formula": "LiLaTiO4", "space_group": "P4/nmm", "property": "lattice thermal conductivity", "of": {"temperature_K": 600}, "method": {"name": "the phonons' Boltzmann equation with three-phonon, four-phonon and isotope scattering, and wave-like tunnelling between branches, on forces from r²SCAN", "program": "The DFT code, phono3py 4.13 and FourPhonon 1.3, with our own scripts for the force constants", "known_error": "In our test of r²SCAN near 300 K on 7 crystals with such strongly damped phonons, it was typically a factor of 1.4 from the measured value, and mostly too low."}, "notes": ["The conductivity is a mean over directions, for the perfect lattice as it is at 0 K, whether or not that survives to this temperature.", "The force constants were fitted to the forces in 72 randomly displaced supercells, with Born charges found by perturbation theory with r²SCAN.", "The strongest bonds set the cubic forces' share, which says little of a loosely held atom.", "The carriers' medians are weighted by the heat that each mode carries, and that of the free path needn't be the product of the other two. These medians follow whichever modes still carry the heat, so more scattering can raise them.", "Branches are counted from the lowest at each wavevector.", "The phonons' mesh has 507 wavevectors, and a listed mode's share of the heat is that of all its equivalent wavevectors together. The modes nearest Γ also stand for the longer waves that the mesh misses, so their shares, and those of the lowest frequencies, depend on the mesh. The four-phonon rates are sampled at random, so the lifetime and share of a mode that is scattered mostly that way can be far off.", "Tunnelling between branches is in the conductivity, and is left out of the shares of the heat and of the medians.", "An element's sites are numbered in the order in which the structure lists them.", "Wavevectors q are in the reciprocal axes of the conventional cell.", "The remaining notes are on the crystal's structure and ground state.", "The gap in r²SCAN is typically 20 to 30% too narrow, by our tests."], "caution": "Some of these results are doubtful; see the notes after them.", "structure": {"origin_choice": 2, "cell": {"a": 3.746, "c": 12.233}, "sites": [["Li", "2a", 0.75, 0.25, 0], ["La", "2c", 0.25, 0.25, 0.3816], ["Ti", "2c", 0.25, 0.25, 0.7965], ["O", "2c", 0.25, 0.25, 0.5768], ["O", "2c", 0.25, 0.25, 0.9416], ["O", "4f", 0.75, 0.25, 0.2428]], "relaxed_in": "r²SCAN", "starting_structure": "a measured one from the Crystallography Open Database"}, "values": {"conductivity_W_per_m_K": 3.6, "conductivity_by_axis_W_per_m_K": {"a": 4.0, "b": 4.0, "c": 2.7}, "isotopically_pure_conductivity_W_per_m_K": 3.6, "conductivity_in_100_nm_grains_W_per_m_K": 3.1, "conductivity_by_axis_within_one_100_nm_grain_W_per_m_K": {"a": 3.5, "b": 3.5, "c": 2.4}, "frequency_below_which_heat_is_carried_in_100_nm_grains_cm-1": {"50%": 133, "90%": 414}, "percent_of_heat_by_the_lowest_three_branches_in_100_nm_grains": 42, "lattice_thermal_diffusivity_mm2_per_s": 1.1, "isochoric_heat_capacity_MJ_per_m3_K": 3.14, "heat_carriers": {"median_free_path_nm": 4.2, "median_speed_km_per_s": 3.2, "median_lifetime_ps": 1.6, "percent_of_heat_capacity_that_carries_half_the_heat": 2.1}, "frequency_below_which_heat_is_carried_cm-1": {"50%": 90, "90%": 394}, "percent_of_heat_by_frequency_cm-1": {"0 to 50": 35, "50 to 100": 17, "100 to 150": 8, "150 to 200": 7, "200 to 250": 7, "250 to 300": 6, "300 to 350": 7, "350 to 400": 3, "400 to 450": 4, "450 to 500": 1, "over 500": 5}, "percent_of_heat_by_branch": {"1": 20, "2": 19, "3": 11, "4": 2, "5": 5, "6": 2, "7 to 42": 40}, "modes_that_carry_the_most_heat": [{"branch": 1, "at": "q = (1/13, 0, 0)", "equivalent_wavevectors": 4, "frequency_cm-1": 27, "speed_km_per_s": 4.0, "lifetime_ps": 31, "percent_of_heat": 5.7}, {"branch": 2, "at": "q = (1/13, 0, 0)", "equivalent_wavevectors": 4, "frequency_cm-1": 28, "speed_km_per_s": 3.9, "lifetime_ps": 24, "percent_of_heat": 4.3}, {"branch": 3, "at": "q = (1/13, 0, 0)", "equivalent_wavevectors": 4, "frequency_cm-1": 46, "speed_km_per_s": 6.2, "lifetime_ps": 9.0, "percent_of_heat": 4.0}, {"branch": 2, "at": "q = (1/13, 0, 1/3)", "equivalent_wavevectors": 8, "frequency_cm-1": 43, "speed_km_per_s": 3.3, "lifetime_ps": 10.0, "percent_of_heat": 2.8}, {"branch": 2, "at": "q = (1/13, 1/13, 0)", "equivalent_wavevectors": 4, "frequency_cm-1": 38, "speed_km_per_s": 4.0, "lifetime_ps": 15, "percent_of_heat": 2.4}, {"branch": 1, "at": "q = (2/13, 1/13, 1/3)", "equivalent_wavevectors": 16, "frequency_cm-1": 49, "speed_km_per_s": 3.5, "lifetime_ps": 5.0, "percent_of_heat": 2.2}, {"branch": 2, "at": "q = (0, 0, 1/3)", "equivalent_wavevectors": 2, "frequency_cm-1": 34, "speed_km_per_s": 3.2, "lifetime_ps": 23, "percent_of_heat": 2.1}, {"branch": 1, "at": "q = (0, 0, 1/3)", "equivalent_wavevectors": 2, "frequency_cm-1": 34, "speed_km_per_s": 3.2, "lifetime_ps": 23, "percent_of_heat": 2.1}], "heat_capacity_weighted_anharmonic_linewidth_percent_of_frequency": 6.3, "cubic_forces_at_classical_thermal_displacements_percent_of_harmonic": 20, "four_phonon_percent_of_heat_carrying_phonons_scattering": 15, "tunnelling_percent_of_conductivity": 28}, "ground_state": {"method": "r²SCAN", "program": "dft", "energy_above_hull_meV_per_atom": 23, "magnetic_order": "none"}, "notes_on_the_results": {"notes": ["The conductivity would be 15% higher without four-phonon scattering, and unchanged in the relaxation-time approximation.", "Our own correction for the longest sound waves, which phono3py's mesh samples poorly, gives 9% of the conductivity.", "The grains' walls are taken to scatter every phonon. The conductivity in grains includes 0.98 W/(m K) of tunnelling, which was calculated again with the walls' scattering added to the modes' widths. The values by axis within one grain include tunnelling.", "Tunnelling isn't calculated again for the mean values without four-phonon scattering and with one isotope of each element, but is held at 0.98 W/(m K).", "By the fitted force constants, the lowest optical mode at Γ is 77 cm⁻¹, moving the atoms mostly perpendicular to c, with 78% of its kinetic energy on La, 11% on Ti and 11% on O (11% on O3); and the lowest mode of the waves that double the cell, at Z, is 44 cm⁻¹, moving the atoms mostly perpendicular to c, with 70% of its kinetic energy on La, 18% on O (12% on O3) and 12% on Ti. A mode can be low because its atoms are heavy, so these shares needn't show which atom is held most loosely.", "At 600 K its phonons are strongly damped. Heat then also shifts their frequencies, which is left out, and can change the value by a third or more.", "A separate calculation of its harmonic spectrum, by frozen waves, found no imaginary mode at its own wavevectors."]}, "run_times": {"this_property": ["Drawing of randomly displaced supercells: 1 s on 4 vCPUs (Intel Xeon).", "r²SCAN single point, 68 runs: from 9 s (42 atoms, 6 k-points) to 34 s (70 atoms, 4 k-points) on 4 vCPUs, summing to 23 min.", "r²SCAN single point, 8 runs: from 9 s (42 atoms, 16 k-points) to 13 s (70 atoms, 2×2×2 k-mesh) on 16 vCPUs, summing to 80 s.", "r²SCAN DFPT permittivity and Born charges with their ground state (14 atoms, 100 k-points, further k-points of its own for the field's response): 11 s on 16 vCPUs (AMD EPYC).", "phono3py and FourPhonon, phonon Boltzmann transport with three-phonon scattering and randomly sampled four-phonon processes, after a fit of force constants to given forces (14 atoms, 507 three-phonon q-points): 2.8 min on 16 vCPUs (Intel Xeon).", "Together these used 2.7 vCPU-hours."]}}